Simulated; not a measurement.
{"formula": "LaIrGe", "space_group": "P6_3/mmc", "property": "plasma frequency and Fermi velocity", "method": {"name": "r²SCAN", "program": "The DFT code and BoltzTraP2 26.3.1", "known_error": "In our tests on 28 metals, its plasma frequencies missed the measured ones by 13% in the median and were mostly too high, most of all in the magnets Fe and FeSn, at 1.7 and 2.6 times the measured."}, "notes": ["BoltzTraP2 interpolated the bands from 768 irreducible k-points. The sums over the Fermi surface are at 300 K, without spin–orbit coupling. The plasma frequency is Drude's, unscreened. All electrons are taken to have one mean free path λ, which isn't calculated. Correlations that make electrons heavier are left out."], "caution": "The crystal's structure or ground state is in some doubt; see the notes after the results.", "values": {"plasma_frequency_eV": 4.05, "rms_fermi_velocity_1e5_m_per_s": 4.44, "resistivity_times_mean_free_path_1e-16_ohm_m2": 14.9, "lowest_plasma_frequency_eV": 3.36, "highest_plasma_frequency_eV": 4.36, "resistivity_times_mean_free_path_along_best_axis_1e-16_ohm_m2": 14.2, "resistivity_times_mean_free_path_along_worst_axis_1e-16_ohm_m2": 16.6}, "structure": {"cell": {"a": 4.258, "c": 8.607}, "sites": [["La", "2a", 0, 0, 0], ["Ir", "2c", "1/3", "2/3", 0.25], ["Ge", "2d", "1/3", "2/3", 0.75]], "relaxed_in": "r²SCAN", "starting_structure": "a calculated one from the Alexandria database"}, "ground_state": {"method": "r²SCAN", "program": "dft", "energy_above_hull_meV_per_atom": 33, "magnetic_order": "none"}, "notes_on_the_results": {"notes": ["The plasma frequency is 4.36 eV in the ab plane and 3.36 along c, with a root mean square of 4.05. On their own k-mesh, these sums have 0.72 states per eV and atom at the Fermi level.", "The resistivity times λ is 14.2 × 10⁻¹⁶ Ω m² in the ab plane and 16.6 along c, with a harmonic mean of 14.9.", "The remaining notes are on the crystal's structure and ground state.", "The crystal lies 33 meV per atom above another structure of this formula, one built by analogy with a form of LaIrSi, in space group P2_13.", "Another structure of this formula, one from the Materials Project in space group I4_1md, lies 26 meV per atom below the crystal."]}, "run_times": {"this_property": ["r²SCAN single point with band energies, 2 runs (6 atoms, 405 k-points): 17 s (bands at 64 k-points) and 20 s (bands at 150 k-points) on 4 vCPUs (Intel Xeon).", "r²SCAN single point with band energies, 5 runs (6 atoms, 405 k-points): from 7 s (bands at 312 k-points) to 19 s (bands at 768 k-points) on 16 vCPUs, summing to 56 s.", "BoltzTraP2, band interpolation and Boltzmann transport, 4 runs (6 atoms): from 5 s (4 bands, 64 irreducible k-points) to 9 s (5 bands, 768 irreducible k-points) on 4 vCPUs (AMD EPYC), summing to 25 s.", "Together these used 19 vCPU-minutes."]}}